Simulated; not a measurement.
{"formula": "Sr3Ni2P3", "space_group": "Cmcm", "property": "orbital make-up of the electronic states", "method": {"name": "r²SCAN, with Löwdin's projections of the states", "program": "our DFT code", "known_error": "In our tests on 61 crystals, our DFT code and VASP agreed within 0.05 eV on a centre and 1 point on a share nine times in ten, but another choice of orbitals often changes a share by 10 to 60% of itself, and typically moves a centre by 0.1 eV, or by 0.3 for an early metal's d and 0.7 for a metal's p."}, "notes": ["Our DFT code projects the states on free atoms' orbitals, made orthogonal by Löwdin's method, and our own script averages over energy, so counts and shares are approximate.", "A shell's centre is the mean energy of the middle 80% of its filled states, over all its element's atoms, and its marks are the means around their 10% and 90% points. Its count includes its share of the bonds, so a formally empty shell has one too.", "Energies are from the Fermi level, and states are counted down to −12 eV, or −17 for P 3p. A shell may have gaps between its marks, so its centre is a mean and needn't be a level. Weight in a distant band can pull a mark far out, and the centre too.", "Densities of states are of both spins, and are converged to about 5%, except beside narrow peaks and in dips. Those at the Fermi level are averaged over about 0.1 eV, so beside a steep edge they take in its tail.", "The rest of the states lies in shells that aren't named, such as most elements' outer s, or in no orbital, as between the atoms. Most metals' empty p shells aren't projected on, so their neighbours' counts and shares take in part of that weight.", "The empty d shell of Sr is projected on for the shares, and not for the counts.", "The d shell of Sr is wide enough to take in part of the neighbours' states, so its weight at the Fermi level can be too high."], "values": {"filled_shells": {"Ni 3d": {"electrons_per_atom": 9.0, "centre_eV": -1.5, "lower_mark_eV": -3.1, "upper_mark_eV": -0.6}, "P 3p": {"electrons_per_atom": 4.3, "centre_eV": -3.08, "lower_mark_eV": -5.0, "upper_mark_eV": -0.7}}, "states_at_the_fermi_level_per_eV_per_atom": 0.29, "mean_states_per_eV_per_atom_in_ranges_from_the_fermi_level": {"−1.5 to 0 eV": 1.18, "−0.3 to 0 eV": 0.72, "0 to 0.3 eV": 0.14, "0 to 1.5 eV": 0.33}, "shares_at_the_fermi_level_percent": {"Ni 3d": 49, "P 3p": 30, "Sr 4d": 16, "the rest": 5}, "states_at_the_fermi_level_per_eV_per_atom_of_its_element": {"Sr 4d": 0.13, "Ni 3d": 0.57, "P 3p": 0.24}}, "structure": {"cell": {"a": 4.025, "b": 10.996, "c": 15.175}, "sites": [["Sr", "4c", 0, 0.0376, 0.25], ["Sr", "8f", 0, 0.3431, 0.0932], ["Ni", "8f", 0, 0.3735, 0.6192], ["P", "4c", 0, 0.7406, 0.25], ["P", "8f", 0, 0.0709, 0.0573]], "relaxed_in": "r²SCAN", "starting_structure": "a calculated one from the Alexandria database"}, "ground_state": {"method": "r²SCAN", "program": "our DFT code", "energy_above_hull_meV_per_atom": 129, "magnetic_order": "none"}, "notes_on_the_results": {"notes": ["Within 1.5 eV of the Fermi level the density of states, per eV and atom and averaged over about 0.1 eV, is highest (3.21) at the lower end of that range. Within 1.5 eV of the Fermi level it is lowest (0.100) at +0.35 eV."]}, "run_times": {"this_property": ["Our DFT code, r²SCAN single point with density of states, 2 runs (16 atoms, 243 k-points, 1,445-point k-mesh for the density of states): 65 to 68 s each on 16 vCPUs (AMD EPYC).", "Of these, the runs added for the analysis of the shells (methods run: r²SCAN) used 18 vCPU-minutes.", "Of these, the runs added for the analysis of the Fermi level (methods run: r²SCAN) used 17 vCPU-minutes.", "A calculation may also rest on runs that weren't added for it."]}}